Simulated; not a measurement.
{"material": "amorphous SiO₂/largely crystalline HfO₂ with an oxide layer of 50% Sn and 50% Zr", "family": "dipole layers between amorphous silica and largely crystalline hafnia", "design": {"dopant": "Zr", "codopant": "Sn", "share": 50}, "added_cations_1e14_per_cm2": {"Sn": 3.63, "Zr": 3.63}, "method": "Learned potentials made this structure. NEP89 quenched the two films, and PET-MAD relaxed them, and then, with every mass set to 25 u, melted the middle of the stack at 5000 K, held it at 3200 K for 4.5 ps, cooled it to 1400 K in 9 ps and then to 100 K, and relaxed it. r²SCAN at 500 eV (PAW, Γ point, dipole correction) then relaxed it for up to 12 steps, towards 0.12 eV/Å. Atoms tagged 0 stayed where the potentials put them, and those tagged 2 moved as one body. The undoped stacks' and crystalline oxides' values were calculated beforehand in the DFT code, with the same PAW files. A threshold shift is the vacuum step of a blank, which is the same stack with a layer of HfO₂, less this stack's.", "check_against_measurements": "This method missed its check: for six elements, differences between mean shifts were 0.32 V off, where 0.25 was allowed and predicting no change gives 0.44. That supports a large change's direction, and not its size. The other quantities are unchecked. No measured shift was compared for Sn. No measured shift was compared for Zr.", "limits": "There is no silicon channel, gate metal or fixed charge, and the layer was put at the interface by hand. The potentials have no explicit long-range electrostatics. PET-MAD's energies favour large dipoles more than r²SCAN's do, so it probably exaggerates differences between layers. The slab's free faces can set its gap. The melt's height is fixed by an assumed volume for each oxide, which the added thickness mostly repeats.", "note": "This is one small glass. Its step scatters from glass to glass by 0.6 to 1.2 V, depending on the layer, so only the mean of many is a prediction. A state's shares are as the DFT code divides it among the atoms, and another division would give other shares.", "zero_of_the_shifts": "The blank only adds HfO₂ to HfO₂, which should shift nothing, yet its vacuum step lies 0.26 ± 0.05 V from that of the stack with no layer, for an unknown cause. So the zero of these shifts is unsure by about that much, and those from the blank were mostly more negative than the measured ones. This layer's mean shift is negative from the blank and positive from the stack with no layer, so the calculation doesn't show which way it moves a threshold.", "threshold_shift_of_all_cells_V": {"mean": -0.092, "standard_error": 0.066, "cells": 121, "mean_from_the_stack_with_no_layer": 0.193}, "r2SCAN": {"vacuum_step_hafnia_less_silica_eV": -2.005, "slab_gap_eV": 2.567, "highest_filled_state_shares": {"Si": 0.0, "O": 0.95, "Hf": 0.05, "Zr": 0.0, "Sn": 0.0}, "lowest_empty_state_shares": {"Si": 0.03, "O": 0.59, "Hf": 0.01, "Zr": 0.02, "Sn": 0.34}, "threshold_shift_V": 0.073, "largest_force_left_eV_per_angstrom": 0.181, "dopants": {"Sn": {"effective_coordination_number": 4.3, "oxygen_bond_angstrom": 1.991, "share_of_its_oxygens_on_Si": 0.53, "share_of_its_oxygens_on_Hf": 0.4}, "Zr": {"effective_coordination_number": 5.19, "oxygen_bond_angstrom": 2.086, "share_of_its_oxygens_on_Si": 0.33, "share_of_its_oxygens_on_Hf": 0.67}}, "Si_O_Si_bridges": 39, "oxygens_on_one_Si": 19, "O_O_bonds": 0}, "structure_from_the_learned_potentials": {"cell_angstrom": [10.5, 10.5, 29.0], "elements": "Si O O O O Si Si O O O Si O Si O O Si Si O Si Si O O O O O O O Si O O Si O O O O O O O Si O Si Si O O Si O Si O O O O Si O O O O Si O O O Si O O Si O O Si O O Si Si Si O Hf Hf O O O O O O O O Hf O Hf O O O O O Hf O Hf O Hf O O O O O Hf Hf O O Hf Hf O O O O O Hf Hf O O O O Hf Hf O O O O Hf Hf O O O O Hf Hf O O Hf Hf O Hf Hf O O O Hf O O O O O O O Zr Sn O O O O O O Sn Zr Zr Zr O O Sn Sn O O", "tags": "000001011011011100101010101100101100001101100101011011011110000110100100221222121111112221212121122121112212111222111122122112111222222112212211111111111111111111111111", "positions_angstrom": [[2.89, 8.423, 5.766], [7.888, 6.806, 6.114], [8.286, 2.009, 7.093], [9.665, 8.575, 5.618], [4.387, 8.602, 5.191], [7.791, 4.234, 14.794], [6.776, 9.222, 8.648], [4.306, 7.894, 11.126], [2.192, 7.683, 12.608], [8.072, 8.752, 7.784], [9.945, 0.434, 12.579], [9.086, 3.257, 9.773], [1.938, 3.24, 6.833], [6.78, 3.062, 15.305], [8.416, 7.085, 13.117], [9.336, 4.889, 9.701], [1.843, 8.073, 8.307], [3.144, 2.26, 6.354], [6.999, 10.101, 13.321], [1.388, 6.0, 6.308], [5.815, 2.321, 10.645], [4.971, 0.527, 5.601], [0.456, 9.653, 12.71], [1.742, 9.541, 5.409], [0.432, 5.061, 9.941], [8.966, 5.626, 8.303], [2.763, 4.464, 10.938], [8.711, 7.277, 19.155], [0.643, 9.047, 7.766], [0.4, 2.81, 6.529], [10.089, 1.984, 10.027], [2.182, 4.626, 6.07], [7.562, 5.716, 15.476], [6.307, 6.453, 11.798], [7.006, 9.18, 5.356], [5.868, 2.868, 6.045], [1.496, 6.551, 7.84], [10.315, 5.756, 6.01], [2.809, 8.47, 11.316], [6.514, 8.172, 9.799], [8.16, 8.385, 6.19], [7.752, 5.882, 12.272], [8.562, 5.568, 10.919], [10.125, 0.452, 6.138], [8.85, 5.644, 6.679], [0.998, 2.574, 10.599], [0.329, 9.528, 6.228], [2.041, 8.188, 9.898], [4.987, 1.571, 8.105], [5.978, 0.854, 13.389], [2.982, 10.081, 11.551], [9.874, 1.693, 7.11], [9.588, 0.863, 11.048], [6.924, 0.369, 9.214], [2.157, 7.042, 5.331], [6.467, 9.098, 12.196], [5.888, 7.907, 11.266], [8.552, 8.472, 16.913], [8.484, 0.2, 13.193], [5.635, 9.435, 7.521], [4.702, 1.822, 6.512], [6.578, 3.609, 8.407], [3.113, 8.473, 7.383], [9.715, 9.597, 16.689], [0.431, 1.585, 13.23], [1.97, 3.516, 8.418], [1.601, 3.944, 9.936], [10.328, 1.296, 8.595], [8.047, 4.34, 6.215], [6.183, 1.909, 9.137], [7.188, 3.207, 6.937], [5.518, 9.542, 5.908], [3.465, 2.12, 21.982], [10.464, 0.649, 23.375], [1.676, 7.479, 18.326], [6.96, 2.119, 21.986], [5.209, 4.607, 23.751], [5.215, 7.048, 23.802], [5.244, 8.8, 20.167], [5.216, 9.856, 23.748], [8.743, 6.0, 20.225], [7.257, 6.826, 18.52], [8.584, 0.758, 19.748], [3.388, 10.203, 19.716], [10.052, 4.112, 17.875], [0.034, 4.988, 19.658], [10.461, 4.647, 21.794], [10.459, 7.371, 21.989], [10.47, 9.898, 21.79], [6.961, 3.95, 18.007], [1.717, 9.853, 23.745], [3.626, 9.676, 16.338], [3.462, 4.648, 21.796], [3.606, 4.756, 19.654], [10.462, 2.122, 21.988], [6.901, 4.958, 19.76], [3.711, 6.254, 18.094], [3.463, 7.368, 21.992], [8.71, 4.607, 23.75], [2.585, 10.003, 14.596], [6.967, 7.366, 21.983], [0.488, 4.465, 15.985], [0.038, 10.381, 19.708], [5.24, 6.111, 19.907], [1.717, 1.795, 23.798], [3.465, 0.649, 23.373], [5.298, 7.605, 18.467], [8.708, 7.051, 23.809], [1.538, 2.887, 16.371], [4.801, 7.838, 16.317], [8.705, 3.477, 20.093], [3.469, 9.893, 21.791], [6.963, 5.901, 23.378], [8.711, 3.237, 22.277], [8.771, 8.676, 19.988], [3.44, 8.74, 18.273], [5.287, 3.661, 20.24], [10.159, 6.869, 18.486], [6.962, 0.651, 23.377], [8.712, 8.487, 22.274], [1.797, 0.874, 20.001], [1.71, 4.603, 23.75], [8.716, 9.86, 23.742], [1.631, 5.758, 17.02], [5.534, 3.002, 16.971], [1.712, 8.484, 22.274], [8.875, 0.515, 16.683], [1.577, 8.778, 20.07], [3.341, 2.229, 12.906], [5.21, 1.8, 23.804], [5.212, 3.239, 22.276], [5.216, 8.485, 22.275], [1.706, 7.046, 23.804], [6.963, 9.897, 21.793], [10.458, 5.899, 23.38], [6.654, 10.474, 19.743], [1.707, 3.57, 19.925], [1.713, 3.237, 22.274], [3.46, 5.899, 23.381], [6.828, 1.46, 17.921], [8.71, 1.8, 23.804], [6.964, 4.644, 21.795], [1.96, 2.244, 18.207], [4.945, 4.304, 12.98], [10.405, 6.642, 14.991], [2.204, 5.111, 14.464], [6.329, 9.395, 18.044], [4.702, 4.583, 16.044], [7.068, 9.298, 14.764], [0.035, 1.548, 18.43], [8.696, 2.38, 18.38], [6.93, 10.443, 16.47], [9.322, 3.825, 15.098], [4.967, 0.891, 19.864], [2.946, 0.562, 17.686], [2.213, 8.007, 16.045], [5.095, 0.631, 16.074], [1.784, 6.068, 19.775], [2.982, 4.276, 12.882], [8.532, 7.367, 15.102], [3.518, 6.102, 16.08], [1.139, 8.174, 14.29], [7.61, 4.492, 13.151], [3.776, 3.305, 18.173], [2.147, 0.593, 13.005], [5.403, 2.47, 12.531], [0.339, 9.412, 17.855], [10.179, 9.283, 15.18]]}, "structure_after_r2SCAN": {"cell_angstrom": [10.5, 10.5, 29.0], "elements": "Si O O O O Si Si O O O Si O Si O O Si Si O Si Si O O O O O O O Si O O Si O O O O O O O Si O Si Si O O Si O Si O O O O Si O O O O Si O O O Si O O Si O O Si O O Si Si Si O Hf Hf O O O O O O O O Hf O Hf O O O O O Hf O Hf O Hf O O O O O Hf Hf O O Hf Hf O O O O O Hf Hf O O O O Hf Hf O O O O Hf Hf O O O O Hf Hf O O Hf Hf O Hf Hf O O O Hf O O O O O O O Zr Sn O O O O O O Sn Zr Zr Zr O O Sn Sn O O", "tags": "000001011011011100101010101100101100001101100101011011011110000110100100221222121111112221212121122121112212111222111122122112111222222112212211111111111111111111111111", "positions_angstrom": [[2.89, 8.423, 5.766], [7.888, 6.806, 6.114], [8.286, 2.009, 7.093], [9.665, 8.575, 5.618], [4.387, 8.602, 5.191], [7.563, 4.097, 14.55], [6.776, 9.222, 8.648], [4.206, 7.854, 11.046], [2.121, 7.638, 12.558], [8.072, 8.752, 7.784], [9.799, 0.316, 12.487], [9.076, 3.257, 9.769], [1.938, 3.24, 6.833], [6.41, 2.92, 14.75], [8.188, 7.001, 13.02], [9.348, 4.879, 9.672], [1.843, 8.073, 8.307], [3.144, 2.26, 6.354], [6.858, 9.972, 13.182], [1.388, 6.0, 6.308], [5.843, 2.308, 10.724], [4.971, 0.527, 5.601], [0.236, 9.495, 12.574], [1.742, 9.541, 5.409], [0.432, 5.035, 9.946], [8.966, 5.626, 8.303], [2.77, 4.429, 10.878], [8.436, 7.379, 18.606], [0.643, 9.047, 7.766], [0.4, 2.81, 6.529], [10.058, 1.975, 10.018], [2.182, 4.626, 6.07], [7.3, 5.548, 15.251], [6.184, 6.317, 11.588], [7.006, 9.18, 5.356], [5.868, 2.868, 6.045], [1.496, 6.551, 7.84], [10.315, 5.756, 6.01], [2.731, 8.446, 11.279], [6.453, 8.087, 9.696], [8.16, 8.385, 6.19], [7.618, 5.802, 12.102], [8.579, 5.606, 10.856], [10.125, 0.452, 6.138], [8.85, 5.644, 6.679], [0.973, 2.546, 10.614], [0.329, 9.528, 6.228], [1.946, 8.176, 9.893], [4.987, 1.571, 8.105], [5.809, 0.686, 13.243], [2.875, 10.056, 11.504], [9.874, 1.693, 7.11], [9.489, 0.845, 10.987], [6.899, 0.349, 9.246], [2.157, 7.042, 5.331], [6.389, 8.937, 12.084], [5.785, 7.797, 11.123], [8.427, 8.238, 16.959], [8.327, 0.109, 13.086], [5.635, 9.435, 7.521], [4.702, 1.822, 6.512], [6.578, 3.609, 8.407], [3.113, 8.473, 7.383], [9.437, 9.474, 16.51], [0.279, 1.449, 13.176], [1.97, 3.516, 8.418], [1.589, 3.912, 9.922], [10.328, 1.296, 8.595], [8.047, 4.34, 6.215], [6.158, 1.913, 9.184], [7.188, 3.207, 6.937], [5.518, 9.542, 5.908], [3.193, 2.147, 21.656], [10.192, 0.677, 23.049], [1.44, 7.482, 18.058], [6.688, 2.147, 21.661], [4.937, 4.634, 23.426], [4.943, 7.076, 23.477], [5.003, 8.824, 19.852], [4.944, 9.884, 23.422], [8.458, 6.08, 19.772], [6.927, 6.776, 18.134], [8.314, 0.812, 19.456], [3.132, 10.244, 19.418], [9.812, 4.117, 17.605], [-0.237, 5.064, 19.365], [10.189, 4.675, 21.469], [10.187, 7.398, 21.664], [10.198, 9.926, 21.465], [6.632, 3.956, 17.645], [1.445, 9.881, 23.42], [3.338, 9.644, 16.103], [3.19, 4.676, 21.47], [3.346, 4.775, 19.359], [10.19, 2.15, 21.663], [6.651, 4.996, 19.416], [3.503, 6.237, 17.796], [3.19, 7.396, 21.666], [8.438, 4.634, 23.425], [2.253, 9.942, 14.436], [6.695, 7.394, 21.658], [0.23, 4.43, 15.734], [-0.23, 10.41, 19.414], [4.974, 6.141, 19.645], [1.444, 1.823, 23.472], [3.193, 0.677, 23.047], [5.038, 7.605, 18.185], [8.436, 7.079, 23.484], [1.302, 2.852, 16.057], [4.498, 7.848, 16.0], [8.414, 3.525, 19.768], [3.196, 9.921, 21.466], [6.691, 5.928, 23.053], [8.439, 3.264, 21.951], [8.478, 8.704, 19.608], [3.198, 8.745, 18.015], [5.023, 3.682, 19.91], [9.991, 6.855, 18.196], [6.689, 0.679, 23.052], [8.44, 8.514, 21.949], [1.523, 0.906, 19.712], [1.438, 4.631, 23.425], [8.444, 9.887, 23.417], [1.431, 5.661, 16.784], [5.162, 2.98, 16.708], [1.44, 8.512, 21.949], [8.568, 0.346, 16.453], [1.321, 8.811, 19.775], [3.312, 2.206, 12.979], [4.938, 1.828, 23.479], [4.94, 3.267, 21.951], [4.943, 8.512, 21.95], [1.434, 7.073, 23.478], [6.691, 9.924, 21.468], [10.186, 5.927, 23.054], [6.424, 10.458, 19.431], [1.446, 3.59, 19.614], [1.441, 3.265, 21.949], [3.188, 5.926, 23.056], [6.58, 1.501, 17.56], [8.438, 1.827, 23.478], [6.692, 4.672, 21.47], [1.668, 2.256, 17.92], [4.868, 4.35, 12.834], [10.134, 6.466, 14.8], [1.969, 5.119, 14.225], [6.097, 9.388, 17.7], [4.416, 4.52, 15.697], [6.88, 9.176, 14.645], [-0.245, 1.545, 18.098], [8.442, 2.412, 18.082], [6.59, 10.521, 16.156], [9.007, 3.587, 15.018], [4.744, 0.896, 19.531], [2.663, 0.567, 17.422], [1.901, 7.957, 15.864], [4.752, 0.684, 15.816], [1.569, 6.088, 19.51], [2.942, 4.217, 12.801], [8.276, 7.225, 14.966], [3.256, 6.076, 15.803], [0.873, 8.089, 14.077], [7.522, 4.361, 12.904], [3.509, 3.291, 17.87], [2.057, 0.639, 12.889], [5.531, 2.525, 12.691], [0.143, 9.429, 17.58], [9.768, 9.034, 15.0]]}, "run_times": ["melt and quench of 2 cells with the learned potential PET-MAD, 64 runs (168 atoms): 2,034 to 7,077 s each on 4 vCPUs (AMD EPYC, Intel Xeon).", "r²SCAN relaxation, 127 runs (168 atoms): 129 to 1,223 s each on 16 vCPUs (AMD EPYC, Intel Xeon).", "HSE06 single point, 4 runs (168 atoms): 592 to 696 s each on 16 vCPUs (AMD EPYC, Intel Xeon)."]}